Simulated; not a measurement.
{"formula": "Tl3AtCl2", "space_group": "C2/c", "property": "electric field gradients and quadrupole couplings", "method": {"name": "r²SCAN+rVV10", "program": "dft", "known_error": "In our tests on 74 crystals, 83 quadrupole couplings of various elements lay typically 10% from the measured ones, and within 25% four times in five, though small ones can be far off."}, "notes": ["The gradients are for atoms at rest. Vzz is the tensor's principal value of largest size. A coupling is the size of eQVzz/h, for the isotope's tabulated quadrupole moment Q (Stone, IAEA, INDC(NDS)-0833, 2021). A site's number counts its element's sites in the structure's order.", "Spin–orbit coupling is left out, which can move the gradients at and beside Tl and At. In our tests it moved some heavy elements' by next to nothing, and Bi's in Bi₂Se₃ by over half.", "We haven't compared a gradient at Tl1, Tl2 and At with measurement, so the known error doesn't cover it.", "The remaining notes are on the crystal's structure and ground state.", "The crystal's structure is within 0.1 Å of space group Immm.", "Nearly all the compounds of At from which the hull is built are copies of like elements' compounds, so a missing competing phase is likelier than usual.", "Spin–orbit coupling, left out unless a result names it, is strong in At. In our r²SCAN tests it raised four astatides' formation energies by 0.2 eV per At atom, lowered KAtF₄'s by as much, and narrowed the astatides' gaps by up to 0.9 eV.", "Without spin–orbit coupling, the gap in r²SCAN+rVV10 of a halide of Tl or Pb is typically about 10% too narrow.", "With spin–orbit coupling a gap in r²SCAN+rVV10 is usually too narrow, so it needn't be nearer the real one than the gap without."], "caution": "Some of these results are doubtful; see the notes after them.", "values": {"sites": {"Tl1": {"Vzz_1e21_V_per_m2": -16.1, "asymmetry": 0.17}, "Tl2": {"Vzz_1e21_V_per_m2": 10.9, "asymmetry": 0.04}, "At": {"Vzz_1e21_V_per_m2": -9.0, "asymmetry": 0.9}, "Cl": {"Vzz_1e21_V_per_m2": 0.76, "asymmetry": 0.52, "Vzz_axis": "along c", "isotope": "35Cl", "quadrupole_coupling_size_MHz": 1.51, "highest_NQR_line_MHz": 0.787}}}, "structure": {"cell": {"a": 14.551, "b": 6.702, "c": 9.397, "beta": 108.83}, "sites": [["Tl", "4e", 0, 0.0006, 0.25], ["Tl", "8f", 0.19, 0.5007, 0.595], ["At", "4e", 0, 0.5007, 0.25], ["Cl", "8f", 0.1601, 0.0015, 0.5801]], "relaxed_in": "r²SCAN+rVV10", "starting_structure": "a guess, made by putting other elements into another crystal's structure, with its cell estimated from like compounds, by learned potentials and a fit to DFT's volumes"}, "ground_state": {"method": "r²SCAN+rVV10", "program": "dft", "energy_above_hull_meV_per_atom": 59, "magnetic_order": "none"}, "notes_on_the_results": {"notes": ["By Löwdin's projections, Cl's p orbital along the axis of Vzz holds 1.80 electrons, and the two across it 1.83 each on average. These counts move charge from anions to cations, so they compare only between sites with like neighbours, and to about 0.03 electron. In our tests an imbalance of under 0.2 electron followed the gradient poorly.", "Where the asymmetry is near 1, Vzz's sign and axis say little."]}, "run_times": {"this_property": ["r²SCAN+rVV10 single point with electric field gradients (12 atoms, 108 k-points): 16 s on 16 vCPUs (Intel Xeon).", "r²SCAN+rVV10 single point (12 atoms, 108 k-points): 28 s on 16 vCPUs (Intel Xeon).", "Together these used 12 vCPU-minutes."]}}